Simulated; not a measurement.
{"formula": "Cu3Ag", "space_group": "Cmcm", "property": "plasma frequency and Fermi velocity", "method": {"name": "r²SCAN", "program": "The DFT code and BoltzTraP2 26.3.1", "known_error": "In our tests on 28 metals, its plasma frequencies missed the measured ones by 13% in the median and were mostly too high, most of all in the magnets Fe and FeSn, at 1.7 and 2.6 times the measured."}, "notes": ["BoltzTraP2 interpolated the bands from 5688 irreducible k-points. The sums over the Fermi surface are at 300 K, without spin–orbit coupling. The plasma frequency is Drude's, unscreened. All electrons are taken to have one mean free path λ, which isn't calculated. Correlations that make electrons heavier are left out."], "caution": "The crystal's structure or ground state is in some doubt; see the notes after the results.", "values": {"plasma_frequency_eV": 8.31, "rms_fermi_velocity_1e5_m_per_s": 11.2, "resistivity_times_mean_free_path_1e-16_ohm_m2": 8.28, "lowest_plasma_frequency_eV": 8.01, "highest_plasma_frequency_eV": 8.49, "resistivity_times_mean_free_path_along_best_axis_1e-16_ohm_m2": 8.01, "resistivity_times_mean_free_path_along_worst_axis_1e-16_ohm_m2": 8.66}, "structure": {"cell": {"a": 7.515, "b": 7.638, "c": 3.612}, "sites": [["Cu", "4c", 0, 0.1136, 0.25], ["Cu", "8g", 0.2415, 0.8782, 0.25], ["Ag", "4c", 0, 0.6346, 0.25]], "relaxed_in": "r²SCAN", "starting_structure": "a calculated one from the Open Quantum Materials Database"}, "ground_state": {"method": "r²SCAN", "program": "dft", "energy_above_hull_meV_per_atom": 96, "magnetic_order": "none"}, "notes_on_the_results": {"notes": ["The plasma frequency is 8.49 eV along c, 8.41 along a and 8.01 along b, with a root mean square of 8.31. On their own k-mesh, these sums have 0.27 states per eV and atom at the Fermi level.", "The resistivity times λ is 8.01 × 10⁻¹⁶ Ω m² along c, 8.18 along a and 8.66 along b, with a harmonic mean of 8.28.", "The remaining notes are on the crystal's structure and ground state.", "Another structure of this formula, one from OQMD in space group P4/nmm, lies 38 meV per atom below the crystal."]}, "run_times": {"this_property": ["r²SCAN single point with band energies (8 atoms, 448 k-points, bands at 124 k-points): 17 s on 4 vCPUs (AMD EPYC).", "r²SCAN single point with band energies, 15 runs (8 atoms, 448 k-points): from 7 s (bands at 301 k-points) to 26 s (bands at 948 k-points) on 16 vCPUs, summing to 3.9 min.", "BoltzTraP2, band interpolation and Boltzmann transport, 4 runs (8 atoms, 6 bands): from 14 s (808 irreducible k-points) to 43 s (2,126 irreducible k-points) on 4 vCPUs (AMD EPYC), summing to 94 s.", "BoltzTraP2, band interpolation and Boltzmann transport (8 atoms, 6 bands, 5,688 irreducible k-points): 2.0 min on 32 vCPUs (AMD EPYC).", "Together these used 2.2 vCPU-hours."]}}